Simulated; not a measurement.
{"formula": "Sr2CaSbN", "space_group": "P4/mmm", "property": "electric field gradients and quadrupole couplings", "method": {"name": "r²SCAN+rVV10", "program": "dft", "known_error": "In our tests on 74 crystals, 83 quadrupole couplings of various elements lay typically 10% from the measured ones, and within 25% four times in five, though small ones can be far off."}, "notes": ["The gradients are for atoms at rest. Vzz is the tensor's principal value of largest size. A coupling is the size of eQVzz/h, for the isotope's tabulated quadrupole moment Q (Stone, IAEA, INDC(NDS)-0833, 2021).", "Spin–orbit coupling is left out, which can move the gradients at and beside Sb. In our tests it moved some heavy elements' by next to nothing, and Bi's in Bi₂Se₃ by over half."], "caution": "The crystal's structure or ground state is in some doubt; see the notes after the results.", "structure": {"cell": {"a": 5.16, "c": 4.865}, "sites": [["Sr", "2e", 0, 0.5, 0.5], ["Ca", "1a", 0, 0, 0], ["Sb", "1c", 0.5, 0.5, 0], ["N", "1b", 0, 0, 0.5]], "relaxed_in": "r²SCAN+rVV10", "starting_structure": "a calculated one from the Alexandria database"}, "values": {"sites": {"Sr": {"Vzz_1e21_V_per_m2": -18.8, "asymmetry": 0.04, "isotope": "87Sr", "quadrupole_coupling_size_MHz": 139, "highest_NQR_line_MHz": 23.1}, "Ca": {"Vzz_1e21_V_per_m2": -10.7, "asymmetry": 0.0, "isotope": "43Ca", "quadrupole_coupling_size_MHz": 10.6, "highest_NQR_line_MHz": 2.26}, "Sb": {"Vzz_1e21_V_per_m2": -8.56, "asymmetry": 0.0, "Vzz_axis": "along c", "isotope": "121Sb", "quadrupole_coupling_size_MHz": 112, "highest_NQR_line_MHz": 33.7}, "N": {"Vzz_1e21_V_per_m2": 0.66, "asymmetry": 0.0, "isotope": "14N", "quadrupole_coupling_size_MHz": 0.329, "highest_NQR_line_MHz": 0.246}}}, "ground_state": {"method": "r²SCAN+rVV10", "program": "dft", "energy_above_hull_meV_per_atom": 16, "magnetic_order": "none"}, "notes_on_the_results": {"notes": ["By Löwdin's projections, Sb's p orbital along the axis of Vzz holds 1.36 electrons, and the two across it 1.32 each on average. These counts move charge from anions to cations, so they compare only between sites with like neighbours, and to about 0.03 electron. In our tests an imbalance of under 0.2 electron followed the gradient poorly.", "The remaining notes are on the crystal's structure and ground state.", "In r²SCAN+rVV10, a gap as narrow as this crystal's is often half the real one, or less."]}, "run_times": {"this_property": ["r²SCAN+rVV10 single point with electric field gradients (5 atoms, 288 k-points): 9 s on 4 vCPUs (AMD EPYC).", "r²SCAN+rVV10 single point (5 atoms, 288 k-points): 8 s on 4 vCPUs (AMD EPYC).", "Together these used 68 vCPU-seconds."]}}